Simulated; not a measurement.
{"material": "amorphous Hf₄₈Si₂₂Al₂₁La₉ oxide", "family": "amorphous high-κ oxides", "design": {"base": "Hf", "second": "Al", "second_percent": 21, "third": "Si", "third_percent": 22, "fourth": "La", "fourth_percent": 9, "nitrogen": 0}, "nominal_atomic_percent": {"Al": 7.37, "Hf": 16.84, "La": 3.16, "O": 64.91, "Si": 7.72}, "method": "One cell of this glass, which learned potentials quenched from the melt and DFT then relaxed. One cell's values scatter about the glass's. Springs kept the hot anions from pairing. So fast a quench leaves more disorder than a real glass has, and the composition may really crystallise or unmix. VASP then calculated the cells in r²SCAN+rVV10 at one k-point, without spin. A cell counts as relaxed if no force is over 0.15 eV/Å. A learned potential proposes how the ions follow a strain or a field, and directions in which it slides are pinned. That can leave one cell's modulus a fifth too high. The moduli are Voigt's averages, an upper bound. Neighbours are counted within 1.32 times the cation's usual distance to its three nearest anions, and their means are over the cations. The mean bond length averages each kind of bond's median. The formation energy is from the elements' crystals and molecules, whose runs had their own cutoff and k-meshes, with no correction. The electrons' responses are plain r²SCAN's. The spectrum is of independent electrons on a finer mesh, with the empty bands raised by HSE06's shift. Tauc's line is fitted where α is 30,000 to 200,000 per cm, and no gap is given where it ends well below the cells' lowest transitions. The index is at 633 nm, from ε∞ in a finite field, with that spectrum's dispersion.", "check_against_measurements": {"summary": "Against measurements on dense films and bulk glasses of oxides and oxynitrides, this method's mean error, and its root-mean-square error in a change, were: density 1% low and 5% (45 cases); Young's modulus 18% low and 21% (29 cases); index 1% high and 3% (34 cases); dielectric constant κ 3% low and 37% (76 cases); Tauc gap 13% low and 23% (31 cases, and 1 with no value). Over amorphous materials of all sorts, they were 1% high and 2% for 50 bond lengths, and 1% high and 13% for 53 coordination numbers. No formation energy or thermal conductivity was compared.", "properties": {"density": {"bar": "met", "least_change_taken_as_resolved": "12%"}, "Young's modulus": {"bar": "missed, with an error in a change of 21% (23% among films), against a bar of 11% and 64% for predicting no change", "least_change_taken_as_resolved": "26%"}, "refractive index": {"bar": "missed, with an error in a change of 4.1% among films, against a bar of 3.5% and 19% for predicting no change", "least_change_taken_as_resolved": "7%"}, "dielectric constant κ": {"bar": "missed, with an error in a change of 37% (45% among films), against a bar of 15% and 90% for predicting no change", "least_change_taken_as_resolved": "57%"}, "Tauc gap": {"bar": "missed, with an error in a change of 23%, against a bar of 9% and 39% for predicting no change", "least_change_taken_as_resolved": "26%"}, "mean bond length": {"bar": "missed, with an error in a change of 2.7% among films, against a bar of 2% and 22% for predicting no change", "least_change_taken_as_resolved": "4%"}, "mean coordination number": {"bar": "missed, with an error in a change of 13% (15% among films), against a bar of 10% and 69% for predicting no change", "least_change_taken_as_resolved": "17%"}}}, "atoms_in_the_cell": {"Al": 7, "Hf": 17, "La": 3, "O": 65, "Si": 8}, "density_g_per_cm3": 6.491, "youngs_modulus_gpa": 123.469, "mean_coordination": 5.6, "mean_bond_length_angstrom": 2.013, "formation_energy_ev_per_atom": -3.459, "bulk_modulus_gpa": 91.185, "shear_modulus_gpa": 48.445, "failures": [], "structure_from_the_learned_potential": {"cubic_cell_side_angstrom": 10.826, "positions_angstrom": {"Al": [[8.374, 8.896, 0.098], [0.921, 6.784, 0.678], [9.352, 1.425, 0.261], [6.072, 6.945, 10.341], [0.556, 1.358, 9.274], [9.163, 6.597, 2.352], [2.44, 9.146, 6.927]], "Hf": [[1.81, 5.27, 3.041], [1.999, 8.912, 9.756], [0.666, 8.527, 4.402], [9.228, 6.107, 5.711], [2.16, 2.701, 1.007], [4.458, 9.041, 4.779], [1.198, 5.191, 8.817], [7.313, 4.381, 0.379], [5.687, 2.632, 2.515], [9.055, 6.453, 9.048], [0.246, 10.402, 1.296], [6.484, 3.281, 6.296], [2.084, 1.195, 6.118], [3.682, 8.357, 1.892], [5.152, 9.6, 9.511], [3.614, 5.408, 0.111], [9.636, 3.202, 2.608]], "La": [[8.317, 10.641, 3.486], [10.066, 9.702, 7.465], [5.958, 5.78, 4.178]], "O": [[5.893, 2.736, 0.336], [10.234, 5.686, 7.594], [8.849, 2.313, 4.32], [6.17, 10.148, 4.942], [0.824, 3.534, 2.563], [1.665, 4.418, 10.818], [10.533, 9.6, 3.08], [6.353, 4.52, 2.175], [1.071, 6.434, 4.715], [0.377, 2.111, 5.589], [5.642, 7.503, 8.663], [4.947, 4.506, 6.721], [3.023, 7.732, 5.971], [3.056, 2.65, 7.055], [3.522, 10.327, 6.063], [2.223, 6.809, 9.992], [9.992, 8.011, 5.699], [2.034, 5.48, 6.998], [1.093, 8.567, 0.808], [10.663, 6.177, 10.187], [3.36, 4.257, 1.847], [5.225, 2.925, 8.568], [6.624, 8.77, 10.637], [0.723, 10.467, 10.016], [0.398, 1.875, 0.157], [0.27, 3.279, 8.636], [7.714, 6.325, 10.55], [3.263, 4.609, 8.95], [2.502, 8.583, 3.56], [9.075, 10.508, 0.412], [7.531, 4.922, 5.861], [8.502, 4.173, 9.229], [5.547, 0.629, 9.679], [8.988, 2.911, 6.924], [5.69, 7.646, 5.896], [3.28, 5.435, 4.514], [2.518, 6.576, 1.662], [8.766, 8.086, 1.568], [5.036, 7.765, 3.246], [10.077, 4.4, 4.842], [9.424, 1.569, 9.213], [8.463, 10.588, 5.966], [1.949, 0.486, 1.811], [0.143, 6.404, 2.277], [1.053, 0.659, 7.779], [6.894, 1.174, 2.577], [8.517, 2.788, 0.846], [2.651, 1.225, 4.219], [5.558, 5.169, 10.319], [5.783, 3.196, 4.476], [8.383, 6.602, 3.938], [7.92, 7.134, 7.311], [3.904, 1.842, 2.088], [9.16, 8.426, 9.392], [1.153, 8.462, 8.002], [9.931, 1.214, 2.145], [6.469, 1.317, 6.727], [4.687, 7.125, 0.591], [6.54, 9.54, 7.535], [3.483, 9.346, 8.407], [3.394, 2.161, 10.321], [1.101, 9.877, 5.784], [8.87, 4.942, 1.791], [3.695, 9.475, 0.118], [4.228, 10.208, 2.938]], "Si": [[6.882, 10.671, 6.311], [4.987, 2.105, 9.971], [6.455, 7.848, 7.291], [3.192, 0.619, 2.873], [2.424, 6.232, 5.668], [3.997, 3.741, 7.792], [9.458, 3.086, 8.498], [9.844, 2.909, 5.481]]}}, "structure_relaxed_by_dft": {"cubic_cell_side_angstrom": 10.785, "positions_angstrom": {"Al": [[8.366, 8.824, 0.006], [1.037, 6.562, 0.619], [9.403, 1.375, 0.233], [6.084, 6.922, 10.31], [0.672, 1.34, 9.276], [9.264, 6.558, 2.263], [2.417, 9.208, 6.975]], "Hf": [[1.841, 5.196, 3.055], [1.983, 8.904, 9.767], [0.643, 8.517, 4.536], [9.258, 6.07, 5.649], [2.107, 2.677, 0.984], [4.386, 9.02, 4.764], [1.206, 5.197, 8.767], [7.294, 4.332, 0.366], [5.421, 2.751, 2.494], [9.007, 6.389, 8.949], [0.035, 9.997, 1.395], [6.438, 3.318, 6.258], [2.137, 1.231, 6.102], [3.594, 8.32, 1.882], [5.129, 9.552, 9.541], [3.683, 5.376, 0.126], [9.618, 3.138, 2.538]], "La": [[8.15, 10.757, 3.49], [10.027, 9.785, 7.498], [5.964, 5.812, 4.135]], "O": [[5.751, 2.777, 0.322], [10.218, 5.619, 7.521], [8.832, 2.285, 4.265], [6.118, 10.116, 4.922], [0.851, 3.452, 2.563], [1.651, 4.554, 0.115], [10.331, 9.523, 3.279], [6.282, 4.563, 2.123], [1.028, 6.386, 4.726], [0.302, 1.974, 5.72], [5.64, 7.512, 8.66], [5.003, 4.642, 6.76], [2.922, 7.785, 5.956], [3.086, 2.777, 6.899], [3.517, 10.347, 6.068], [2.286, 6.787, 9.948], [9.978, 7.979, 5.854], [2.108, 5.486, 6.995], [1.212, 8.395, 0.868], [10.641, 6.188, 10.075], [3.45, 4.152, 1.857], [5.183, 2.92, 8.489], [6.621, 8.721, 10.679], [0.626, 10.407, 10.089], [0.401, 2.024, 0.098], [0.319, 3.275, 8.558], [7.737, 6.314, 10.544], [3.233, 4.563, 8.966], [2.413, 8.54, 3.563], [8.962, 10.445, 0.388], [7.557, 4.883, 5.718], [8.505, 4.147, 9.181], [5.52, 0.635, 9.626], [8.916, 2.916, 6.888], [5.609, 7.635, 5.885], [3.299, 5.476, 4.516], [2.609, 6.469, 1.708], [9.18, 8.079, 1.358], [4.974, 7.748, 3.237], [10.113, 4.33, 4.815], [9.476, 1.508, 9.111], [8.421, 10.593, 5.935], [1.736, 0.272, 1.844], [0.232, 6.224, 2.222], [1.366, 0.6, 7.887], [6.73, 1.367, 2.592], [8.501, 2.737, 0.763], [2.567, 1.243, 4.169], [5.592, 5.169, 10.202], [5.636, 3.301, 4.462], [8.506, 6.675, 3.852], [7.834, 7.007, 7.245], [3.737, 1.713, 1.978], [9.063, 8.388, 9.232], [1.134, 8.466, 8.02], [9.899, 1.154, 2.07], [6.411, 1.348, 6.654], [4.686, 7.121, 0.573], [6.543, 9.51, 7.505], [3.496, 9.284, 8.414], [3.293, 2.14, 10.198], [1.086, 9.923, 5.836], [8.835, 4.897, 1.782], [3.671, 9.486, 0.158], [4.129, 10.152, 2.949]], "Si": [[6.837, 10.646, 6.29], [4.908, 2.098, 9.888], [6.417, 7.818, 7.262], [3.009, 0.534, 2.823], [2.414, 6.253, 5.656], [3.994, 3.82, 7.737], [9.467, 3.054, 8.446], [9.803, 2.86, 5.465]]}}, "run_times": ["melt and quench on the learned potential PET-MAD-S 1.6 (with VASP's single points, to correct its pressure), 6 runs (100 to 102 atoms): 6,042 to 7,813 s each on 4 vCPUs (AMD EPYC, Intel Xeon).", "r²SCAN+rVV10 relaxation in VASP, 6 runs (100 to 102 atoms): 386 to 1,199 s each on 16 vCPUs (AMD EPYC, Intel Xeon).", "r²SCAN response to a field in VASP, 4 runs (100 to 102 atoms): 1,873 to 2,863 s each on 16 vCPUs (AMD EPYC).", "r²SCAN+rVV10 force constants in VASP, 4 runs (100 to 102 atoms): 563 to 1,161 s each on 16 vCPUs (AMD EPYC, Intel Xeon).", "r²SCAN+rVV10 elastic constants in VASP, 5 runs (100 to 102 atoms): 1,410 to 3,441 s each on 16 vCPUs (AMD EPYC).", "HSE06 levels in VASP, 4 runs (100 to 102 atoms): 271 to 434 s each on 16 vCPUs (AMD EPYC).", "r²SCAN optical spectrum in VASP, 4 runs (100 to 102 atoms): 704 to 920 s each on 16 vCPUs (AMD EPYC, Intel Xeon).", "r²SCAN+rVV10 elastic constants in VASP, with no result: 1,547 s on 16 vCPUs (Intel Xeon)."]}